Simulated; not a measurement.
{"formula": "MgMoO4·H2O", "space_group": "P-1", "property": "lattice thermal conductivity", "of": {"temperature_K": 300}, "method": {"name": "the phonons' Boltzmann equation with three-phonon, four-phonon and isotope scattering, and wave-like tunnelling between branches, on forces from r²SCAN", "program": "The DFT code, phono3py 4.13 and FourPhonon 1.3, with our own scripts for the force constants", "known_error": "In our tests near 300 K, some in PBEsol, crystals that were too anharmonic for this method or had imaginary modes came out at 0.3 to 4 times the measured value."}, "notes": ["An element's sites are numbered in the order in which the structure lists them.", "Wavevectors q are in the reciprocal axes of the conventional cell.", "The remaining notes are on the crystal's structure and ground state.", "In a wide-gap oxide of Ti, V, Nb, Ta, Mo or W, the gap in r²SCAN is typically 0 to 15% below the measured edge of absorption, by our tests."], "caution": "Some of these results are doubtful; see the notes after them.", "values": {"conductivity_W_per_m_K": null}, "structure": {"cell": {"a": 5.656, "b": 5.832, "c": 6.889, "alpha": 100.8, "beta": 95.12, "gamma": 106.34}, "sites": [["Mg", "2i", 0.1405, 0.2092, 0.1937], ["Mo", "2i", 0.2449, 0.3787, 0.7489], ["O", "2i", 0.1202, 0.1386, 0.8758], ["O", "2i", 0.1428, 0.2687, 0.4944], ["O", "2i", 0.1425, 0.6342, 0.8303], ["O", "2i", 0.4085, 0.0295, 0.2173], ["O", "2i", 0.4243, 0.5292, 0.2066], ["H", "2i", 0.3691, 0.8525, 0.1895], ["H", "2i", 0.424, 0.9057, 0.8126]], "relaxed_in": "r²SCAN", "starting_structure": "a measured one from the Crystallography Open Database"}, "ground_state": {"method": "r²SCAN", "program": "dft", "energy_above_hull_meV_per_atom": 0, "magnetic_order": "none"}, "notes_on_the_results": {"notes": ["The conductivity isn't settled, since the calculation gives its phonons a mean width of 56.4% of their frequencies, counting none as over 100%, which is too wide for the method, whose limit is 8%. That width may be the method's error, since the crystal has stiff bonds, with phonons up to 3667 cm⁻¹, and where such bonds swing, as in a molecular ion, this method can overstate four-phonon scattering. Without four-phonon scattering, whose calculated rates are unsure once they are so high, the mean width would be 4.2%. The fitted force constants give no imaginary phonon.", "The solution itself came to 1.35 W/(m K), as a mean over directions. That and the figures below may be far off, and count as no values. In our tests, crystals that were too anharmonic mostly came out at 0.4 to 0.9 times their measured conductivities, but CuI at 4 times. The force constants were fitted to the forces in 142 randomly displaced supercells, with Born charges found by perturbation theory with r²SCAN.", "By direction, the solution came to 1.39 W/(m K) along a, 1.55 along b and 0.99 along c, and its principal values are 0.86, 1.35 and 1.83. The lowest lies 25° from the normal to a and b.", "The heat capacity is 2.31 MJ/(m³ K). In displacements as large as classical thermal motion's, the cubic forces are 17% of the harmonic ones. The strongest bonds set that figure, which says little of a loosely held atom. Over all the modes, most of which carry little heat, the phonons' widths are on average 56.4% of their frequencies, and would be 4.2% without four-phonon scattering. Four-phonon collisions make 74% of the scattering of those that carry the heat.", "Half of the heat is carried by phonons below 44 cm⁻¹, and nine tenths below 137, in a spectrum that reaches 3667 and whose widest gap runs from 1658 to 3587. Half is carried by free paths of over 9.8 nm, in modes that hold 0.28% of the heat capacity. Half is carried by phonons that are faster than 2.9 km/s, and half by those that live longer than 2.7 ps. These medians follow whichever modes still carry the heat, so more scattering can raise them. Those figures are of the mean over directions. In the worst one, half of the heat is carried by modes that hold 0.19% of the heat capacity, and the carriers' velocities have a median component that way of 2.1 km/s, and their lifetimes a median of 2.1 ps. In the best, those are 0.18%, 2.4 km/s and 3.0 ps.", "By frequency, in steps of 25 cm⁻¹ from zero, the shares of the heat are 17, 43, 19, 5, 4, 3, 2, 1 and 1%, with 5% above 225. By branch, counted from the lowest at each wavevector, the first 6 carry 32, 34, 16, 2, 2 and 2%, and the other 48 together 12%.", "These are the 8 modes with the largest shares of the heat on this mesh of 441 wavevectors, each with its number of equivalent wavevectors, its frequency, speed and lifetime, and their joint share: branch 1 at q = (0, 1/7, 0), ×2, 25 cm⁻¹, 2.9 km/s, 16 ps, 5.1%; branch 2 at q = (0, 0, 1/7), ×2, 19 cm⁻¹, 2.7 km/s, 19 ps, 4.6%; branch 1 at q = (1/9, 0, 0), ×2, 18 cm⁻¹, 2.8 km/s, 15 ps, 3.6%; branch 3 at q = (1/9, 0, 0), ×2, 39 cm⁻¹, 5.8 km/s, 3.2 ps, 3.4%; branch 2 at q = (1/9, 0, −1/7), ×2, 33 cm⁻¹, 3.7 km/s, 7.4 ps, 3.2%; branch 1 at q = (1/9, 0, −1/7), ×2, 29 cm⁻¹, 3.3 km/s, 8.3 ps, 2.9%; branch 3 at q = (1/9, −1/7, 0), ×2, 50 cm⁻¹, 5.0 km/s, 2.7 ps, 2.5%; branch 2 at q = (1/9, 0, 0), ×2, 25 cm⁻¹, 3.5 km/s, 6.5 ps, 2.5%. The modes nearest Γ also stand for the longer waves that the mesh misses, so their shares, and those of the lowest frequencies, depend on the mesh. The four-phonon rates are sampled at random, so the lifetime and share of a mode that is scattered mostly that way can be far off.", "It would be 153% higher without four-phonon scattering, the same with one isotope of each element, and the same by relaxation times. The rise without four-phonon scattering is more than those collisions' share suggests, partly since it rests on modes with little other scattering, which are sampled coarsely. Tunnelling between modes gives 66% of it, or 0.89 W/(m K), which is left out of the shares of the heat above. Our own correction for the longest sound waves, which phono3py's mesh samples poorly, gives 7% of the conductivity. In grains of 100 nm, whose walls scatter every phonon, it is 1.28 W/(m K), or 95% as much. That includes 0.89 W/(m K) of tunnelling, which was calculated again with the walls' scattering added to the modes' widths. Of the heat in those grains, tunnelling aside, half is carried below 47 cm⁻¹ and nine tenths below 150, and the lowest three branches carry 80%. With tunnelling, the conductivity within such a grain is 1.33 W/(m K) along a, 1.48 along b and 0.94 along c. Tunnelling isn't calculated again for the mean values without four-phonon scattering and with one isotope of each element, but is held at 0.89 W/(m K).", "By the fitted force constants, the lowest optical mode at Γ is 85 cm⁻¹, with 62% of its kinetic energy on O (32% on O2 and 20% on O5) and 37% on Mo; and the lowest mode of the waves that double the cell, at q = (0, 0, 1/2), is 49 cm⁻¹, with 46% of its kinetic energy on O (11% on O4 and 11% on O5), 41% on Mo and 11% on Mg. A mode can be low because its atoms are heavy, so these shares needn't show which atom is held most loosely.", "At 300 K its phonons are strongly damped. Heat then also shifts their frequencies, which is left out, and can change the value by a third or more. The widths and the four-phonon share may be too high, and the conductivity too low, since the crystal has stiff bonds, with phonons up to 3667 cm⁻¹, and where such bonds swing, as in a molecular ion, this method can overstate four-phonon scattering. Hydrogen's zero-point motion is large, and its effect on the force constants is left out. In our test, r²SCAN gave LiH 1.5 times its measured conductivity, and NaH 3 times a pressed pellet's.", "A separate calculation of its harmonic spectrum, by frozen waves, found no imaginary mode at its own wavevectors."]}, "run_times": {"this_property": ["Drawing of randomly displaced supercells: 4 s on 4 vCPUs (AMD EPYC).", "r²SCAN single point, 114 runs: from 4 s (54 atoms, 2×2×2 k-mesh) to 15 s (90 atoms, 9 k-points) on 16 vCPUs (AMD EPYC), summing to 17 min.", "r²SCAN single point, 32 runs: from 13 s (90 atoms, 2 k-points) to 20 s (54 atoms, 6 k-points) on 4 vCPUs (AMD EPYC), summing to 8.7 min.", "r²SCAN DFPT permittivity and Born charges with their ground state (18 atoms, 48 k-points, further k-points of its own for the field's response): 13 s on 16 vCPUs (AMD EPYC).", "phono3py and FourPhonon, phonon Boltzmann transport with three-phonon scattering and randomly sampled four-phonon processes, after a fit of force constants to given forces (18 atoms, 441 three-phonon q-points): 15 min on 16 vCPUs (AMD EPYC).", "Together these used 9.3 vCPU-hours."]}}